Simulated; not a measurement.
{"material": "PtCoO₂ on AlGaN₂(0001)", "family": "contacts to nitride semiconductors", "design": {"semiconductor": "AlGaN2", "face": "(0001)", "contact": "PtCoO2"}, "name": "PtCoO₂ on AlGaN₂(0001)", "semiconductor": "AlGaN2", "semiconductor_face": "(0001)", "contact": "PtCoO2", "contact_structure": "delafossite", "contact_space_group": "R-3m", "spin": "none, so any magnetic order is left out", "terminating_element": null, "segregated_element": null, "method": "Periodic cells of alternating semiconductor and contact, each with two interfaces and its own orientation of the contact, which takes the strain. The learned potential PET-MAD chose each cell's endings and arrangement. Our DFT code then relaxed all but the semiconductor's middle in r²SCAN (PAW, 480 eV). A barrier joins r²SCAN's Fermi level to the bulk's HSE06 band edges through the electrostatic potential in that middle, with spin–orbit coupling in the valence edge. It is the named face's, and the interface energy is the mean of that face's and the opposite one's. The interface energy is against the bulk semiconductor and the strained contact, whose strain energy is the learned potential's, at the chemical potentials given, which are in the middle of any range that is left free, and against the pure element for any added atoms. That with no reservoir has each cell at the potentials that favour it least, of those that the two crystals allow with the difference between the two mixed elements held as given. A relaxation has settled once its forces are under 0.12 eV/Å and the next step promises under 0.03 eV, or once they are under 0.35 eV/Å and two steps have gained under 0.03 eV.", "check_against_measurements": {"summary": "This method failed its comparison with measurements on such contacts. Against published electron barriers of 13 contacts on GaN and AlN, it was 1.16 eV off (root mean square), though studies of n-type and p-type layers differ by more than that among themselves. Within one study, the difference between two contacts was 1.00 eV off, which is worse than the 0.42 eV of predicting none. AlGaN₂, BN, most compounds and interface energies are unchecked. That comparison came before the search was made to favour stoichiometric faces, and a rerun of most of its cases was still worse than predicting none. The calculated gaps of GaN and AlN are 3.15 and 5.61 eV, against a measured 3.43 (Liu et al., MRS Proceedings) and 6.02 (Physical Review B 82, 075208, 2010). So these values are this method's, and aren't known to be a real contact's.", "properties": {}}, "notes": ["across this face the ordered alloy is a stack of pure planes, and each face is tried with only three of its four endings, so which parent compound's layer the contact meets, and a surplus of up to a plane, needn't be a preference", "on this polar face the barrier is rough, as the potential's slope in the semiconductor's middle is followed in a straight line to the face", "every interface is clean and at 0 K; the search lets the outer 3 to 4 Å of each crystal mix, which for a reactive metal can take up most or all of the contact, as that may be only 11 Å thick", "the search is short and can miss the lowest arrangement, and the barriers have no image lowering or band bending", "the k-mesh is shifted to leave out the zone's centre, so states at a band's very edge aren't sampled; a negative barrier means that the Fermi level lies in the band, and its size is rough", "VASP supplied the band edges' small steps from the k-mesh to the true extrema, and the spin–orbit shift", "the two mixed elements' chemical potentials differ as the energies of formation of AlN and GaN do, or as nearly as the contact allows", "in choosing the cells, any more or less N than a stoichiometric face has was priced at whichever end of the semiconductor's range of chemical potentials favours it least", "AlGaN₂ is an ordered crystal, which stands for the alloy with equal parts", "the search could add or remove outer atoms, so the element that meets the contact needn't be the one that usually ends this face"], "caution": "Some of these results are doubtful; see the notes after them.", "electron_barrier_eV": 1.05, "hole_barrier_eV": 3.14, "hse06_band_gap_eV": 4.18, "interface_energy_J_per_m2": -2.1, "interface_energy_with_no_reservoir_J_per_m2": 0.24, "values_are": "means over the cells", "cells_without_a_result": 0, "barrier_standard_error_eV": 0.19, "barrier_standard_error_is": "from the 0.27 eV by which such a contact's cells usually scatter", "chemical_potentials_against_the_elements_eV": {"Al": -2.6, "Ga": -0.65, "N": -0.65, "Pt": -1.44, "Co": -1.44, "O": -0.72}, "cells": [{"contact_face": "(0001)", "contact_strains_percent": [-1.7, -1.7], "area_angstrom2": 60.0, "formula": "Al35Co18Ga35N63O45Pt18", "electron_barrier_eV": 1.04, "hole_barrier_eV": 3.14, "interface_energy_J_per_m2": -2.1, "rough_electron_barrier_at_the_opposite_face_eV": 0.75, "k_mesh": [4, 4, 1], "largest_force_eV_per_angstrom": 0.082, "relaxation_settled": true, "thickest_mixed_layer_angstrom": 0.0, "contact_atoms": 81, "contact_atoms_over_3.6_angstrom_from_the_semiconductors": 45, "structure_from_the_learned_potential": {"lattice_angstrom": [[-1.573, 8.172, 0.0], [-6.291, -5.448, 0.0], [0.512, 2.721, 37.364]], "species": ["Pt", "Pt", "Pt", "Pt", "Pt", "Pt", "Pt", "Pt", "Pt", "O", "O", "O", "O", "O", "O", "O", "O", "O", "Al", "Al", "Al", "Al", "Al", "Al", "Al", "N", "N", "N", "N", "N", "N", "N", "Ga", "Ga", "Ga", "Ga", "Ga", "Ga", "Ga", "N", "N", "N", "N", "N", "N", "N", "Al", "Al", "Al", "Al", "Al", "Al", "Al", "N", "N", "N", "N", "N", "N", "N", "Ga", "Ga", "Ga", "Ga", "Ga", "Ga", "Ga", "N", "N", "N", "N", "N", "N", "N", "Al", "Al", "Al", "Al", "Al", "Al", "Al", "N", "N", "N", "N", "N", "N", "N", "Ga", "Ga", "Ga", "Ga", "Ga", "Ga", "Ga", "N", "N", "N", "N", "N", "N", "N", "Al", "Al", "Al", "Al", "Al", "Al", "Al", "N", "N", "N", "N", "N", "N", "N", "Ga", "Ga", "Ga", "Ga", "Ga", "Ga", "Ga", "N", "N", "N", "N", "N", "N", "N", "Al", "Al", "Al", "Al", "Al", "Al", "Al", "N", "N", "N", "N", "N", "N", "N", "Ga", "Ga", "Ga", "Ga", "Ga", "Ga", "Ga", "O", "O", "O", "O", "O", "O", "O", "O", "O", "Co", "Co", "Co", "Co", "Co", "Co", "Co", "Co", "Co", "O", "O", "O", "O", "O", "O", "O", "O", "O", "Pt", "Pt", "Pt", "Pt", "Pt", "Pt", "Pt", "Pt", "Pt", "O", "O", "O", "O", "O", "O", "O", "O", "O", "Co", "Co", "Co", "Co", "Co", "Co", "Co", "Co", "Co", "O", "O", "O", "O", "O", "O", "O", "O", "O"], "cartesian_positions_angstrom": [[-1.504, 6.852, -15.055], [-5.182, 0.715, -15.056], [-5.891, 3.323, -15.056], [-3.087, 2.325, -15.033], [-0.469, 1.609, -15.035], [-1.158, 4.233, -15.032], [-4.74, -1.905, -15.002], [-2.42, -0.391, -15.002], [-3.843, 5.015, -15.0], [-1.335, 6.583, -12.925], [-5.033, 0.997, -12.926], [-6.212, 3.311, -12.927], [-4.787, -1.361, -12.896], [-4.292, 4.703, -12.894], [-1.926, -0.621, -12.894], [-2.986, 2.023, -12.884], [-6.551, -3.6, -12.885], [-1.47, 4.295, -12.885], [-2.888, 5.707, -12.456], [-4.619, -3.079, -12.457], [-3.5, 0.088, -12.454], [-6.322, -0.119, -12.452], [-4.601, 2.753, -12.452], [-0.086, 0.084, -12.453], [-1.572, 2.722, -12.172], [-4.698, -2.803, -10.581], [-3.088, 5.506, -10.58], [-3.225, 0.02, -10.579], [-6.296, -0.035, -10.577], [-4.686, 2.737, -10.577], [-0.028, 0.022, -10.578], [-1.574, 2.724, -10.383], [-6.291, 1.816, -9.911], [-4.738, -0.964, -9.875], [-1.611, -0.863, -9.875], [-4.661, 4.552, -9.876], [-6.256, -3.655, -9.799], [-1.571, 4.582, -9.799], [-3.184, 1.796, -9.798], [-6.29, 1.815, -7.948], [-4.722, -0.926, -7.924], [-1.584, -0.897, -7.924], [-4.701, 4.544, -7.925], [-6.279, -3.639, -7.878], [-1.572, 4.552, -7.877], [-3.156, 1.809, -7.877], [-6.282, 0.004, -7.317], [-4.726, 2.729, -7.317], [-1.572, 8.161, -7.317], [-1.572, 2.723, -7.307], [-3.156, -0.008, -7.307], [-4.706, -2.73, -7.307], [-3.146, 5.46, -7.307], [-4.715, -2.725, -5.428], [-6.286, 0.004, -5.434], [-3.149, -0.003, -5.428], [-4.725, 2.727, -5.434], [-0.001, -0.006, -5.434], [-1.574, 2.724, -5.426], [-3.148, 5.452, -5.428], [-6.291, -3.634, -4.758], [-1.571, 4.543, -4.758], [-4.72, -0.909, -4.752], [-6.292, 1.817, -4.753], [-1.574, -0.906, -4.752], [-3.149, 1.817, -4.758], [-4.717, 4.541, -4.752], [-6.291, -3.632, -2.798], [-1.573, 4.54, -2.798], [-4.718, -0.908, -2.798], [-6.291, 1.816, -2.798], [-1.573, -0.908, -2.798], [-3.145, 1.816, -2.798], [-4.718, 4.54, -2.798], [-4.718, -2.724, -2.226], [-6.291, 0.0, -2.226], [-3.145, 0.0, -2.226], [-4.718, 2.724, -2.226], [0.0, 0.0, -2.226], [-1.573, 2.724, -2.226], [-3.145, 5.448, -2.226], [-4.718, -2.724, -0.334], [-6.291, 0.0, -0.334], [-3.145, 0.0, -0.334], [-4.718, 2.724, -0.334], [0.0, 0.0, -0.334], [-1.573, 2.724, -0.334], [-3.145, 5.448, -0.334], [-6.291, -3.632, 0.334], [-1.573, 4.54, 0.334], [-4.718, -0.908, 0.334], [-6.291, 1.816, 0.334], [-1.573, -0.908, 0.334], [-3.145, 1.816, 0.334], [-4.718, 4.54, 0.334], [-6.291, -3.632, 2.3], [-1.573, 4.54, 2.3], [-4.718, -0.908, 2.3], [-6.291, 1.816, 2.3], [-1.573, -0.908, 2.3], [-3.145, 1.816, 2.3], [-4.718, 4.54, 2.3], [-4.718, -2.724, 2.872], [-6.291, 0.0, 2.872], [-3.145, 0.0, 2.872], [-4.718, 2.724, 2.872], [0.0, 0.0, 2.872], [-1.573, 2.724, 2.872], [-3.145, 5.448, 2.872], [-4.722, -2.725, 4.771], [-6.292, 0.004, 4.771], [-3.143, -0.001, 4.771], [-4.718, 2.725, 4.77], [-0.001, 0.001, 4.77], [-1.574, 2.725, 4.769], [-3.147, 5.448, 4.77], [-6.296, -3.633, 5.429], [-1.573, 4.542, 5.424], [-4.719, -0.907, 5.42], [-6.291, 1.822, 5.429], [-1.569, -0.91, 5.429], [-3.146, 1.816, 5.424], [-4.72, 4.541, 5.424], [-4.718, -0.907, 7.39], [-4.722, 4.539, 7.394], [-1.572, 4.545, 7.395], [-3.142, 1.814, 7.395], [-6.302, -3.635, 7.404], [-6.288, 1.828, 7.404], [-1.564, -0.915, 7.404], [-4.727, -2.727, 7.942], [-6.29, 0.01, 7.942], [-3.138, -0.005, 7.943], [-3.151, 5.438, 7.959], [-4.706, 2.726, 7.96], [-1.58, 2.734, 7.959], [-6.291, -5.447, 7.974], [-4.745, -2.724, 9.843], [-6.28, 0.025, 9.843], [-3.132, -0.02, 9.844], [-3.166, 5.413, 9.866], [-4.677, 2.728, 9.866], [-1.596, 2.761, 9.866], [-6.291, -5.446, 9.907], [-4.719, -0.906, 10.426], [-6.229, 1.829, 10.52], [-1.594, -0.965, 10.522], [-6.332, -3.582, 10.522], [-4.763, 4.525, 10.531], [-1.568, 4.589, 10.53], [-3.108, 1.789, 10.531], [-1.122, 5.362, 12.339], [-2.666, 1.014, 12.341], [-5.659, 4.524, 12.34], [-4.722, -0.906, 12.348], [-2.066, -1.713, 12.348], [-5.352, 1.796, 12.348], [-6.749, -2.803, 12.35], [-3.149, 3.632, 12.36], [-7.87, 2.726, 12.473], [-3.652, -2.096, 13.361], [-4.227, 0.614, 13.362], [-6.287, -1.239, 13.361], [-2.643, 5.148, 13.381], [-2.09, 2.437, 13.382], [-4.714, 3.313, 13.38], [-5.731, -3.956, 13.414], [-1.578, -0.255, 13.415], [-6.859, 1.49, 13.413], [-5.787, 0.267, 14.347], [-5.206, -2.416, 14.346], [-3.174, -0.572, 14.349], [-1.57, 3.943, 14.352], [-4.206, 4.846, 14.351], [-3.671, 2.111, 14.354], [-6.28, 2.987, 14.378], [-2.144, 6.668, 14.379], [-1.025, 1.245, 14.38], [-5.779, 0.288, 16.358], [-1.578, 3.935, 16.36], [-5.235, -2.421, 16.356], [-3.674, 2.113, 16.362], [-1.045, 1.22, 16.377], [-6.294, 3.007, 16.372], [-3.161, -0.595, 16.361], [-2.121, 6.66, 16.375], [-4.203, 4.84, 16.357], [-5.775, 0.303, 18.37], [-1.58, 3.933, 18.371], [-5.253, -2.42, 18.365], [-3.675, 2.116, 18.374], [-1.058, 1.208, 18.381], [-6.301, 3.021, 18.373], [-3.152, -0.603, 18.374], [-2.105, 6.659, 18.378], [-4.197, 4.842, 18.366], [-5.248, 1.811, 19.355], [-7.347, -0.001, 19.351], [-4.727, -0.907, 19.352], [-3.151, 3.631, 19.352], [-6.827, -2.725, 19.355], [-5.774, 4.539, 19.339], [-2.63, 0.907, 19.365], [-7.873, 2.721, 19.36], [-3.677, 6.358, 19.354], [-4.726, 3.331, 20.325], [-6.82, 1.51, 20.341], [-4.202, 0.606, 20.354], [-2.628, 5.147, 20.339], [-6.3, -1.211, 20.338], [-3.679, -2.12, 20.325], [-2.103, 2.422, 20.355], [-5.771, -3.933, 20.328], [-1.583, -0.305, 20.358]]}, "structure_relaxed_in_r2scan": {"lattice_angstrom": [[-1.573, 8.172, 0.0], [-6.291, -5.448, 0.0], [0.52, 2.727, 37.332]], "species": ["Pt", "Pt", "Pt", "Pt", "Pt", "Pt", "Pt", "Pt", "Pt", "O", "O", "O", "O", "O", "O", "O", "O", "O", "Al", "Al", "Al", "Al", "Al", "Al", "Al", "N", "N", "N", "N", "N", "N", "N", "Ga", "Ga", "Ga", "Ga", "Ga", "Ga", "Ga", "N", "N", "N", "N", "N", "N", "N", "Al", "Al", "Al", "Al", "Al", "Al", "Al", "N", "N", "N", "N", "N", "N", "N", "Ga", "Ga", "Ga", "Ga", "Ga", "Ga", "Ga", "N", "N", "N", "N", "N", "N", "N", "Al", "Al", "Al", "Al", "Al", "Al", "Al", "N", "N", "N", "N", "N", "N", "N", "Ga", "Ga", "Ga", "Ga", "Ga", "Ga", "Ga", "N", "N", "N", "N", "N", "N", "N", "Al", "Al", "Al", "Al", "Al", "Al", "Al", "N", "N", "N", "N", "N", "N", "N", "Ga", "Ga", "Ga", "Ga", "Ga", "Ga", "Ga", "N", "N", "N", "N", "N", "N", "N", "Al", "Al", "Al", "Al", "Al", "Al", "Al", "N", "N", "N", "N", "N", "N", "N", "Ga", "Ga", "Ga", "Ga", "Ga", "Ga", "Ga", "O", "O", "O", "O", "O", "O", "O", "O", "O", "Co", "Co", "Co", "Co", "Co", "Co", "Co", "Co", "Co", "O", "O", "O", "O", "O", "O", "O", "O", "O", "Pt", "Pt", "Pt", "Pt", "Pt", "Pt", "Pt", "Pt", "Pt", "O", "O", "O", "O", "O", "O", "O", "O", "O", "Co", "Co", "Co", "Co", "Co", "Co", "Co", "Co", "Co", "O", "O", "O", "O", "O", "O", "O", "O", "O"], "cartesian_positions_angstrom": [[-1.484, 6.856, -14.997], [-5.166, 0.716, -14.998], [-5.892, 3.334, -15.001], [-3.082, 2.323, -14.979], [-0.474, 1.608, -14.984], [-1.182, 4.244, -14.977], [-4.761, -1.903, -14.942], [-2.403, -0.392, -14.946], [-3.86, 5.027, -14.94], [-1.317, 6.583, -12.868], [-5.04, 1.01, -12.874], [-6.217, 3.299, -12.877], [-4.793, -1.35, -12.824], [-4.3, 4.697, -12.825], [-1.919, -0.624, -12.83], [-2.983, 2.012, -12.828], [-6.543, -3.593, -12.825], [-1.484, 4.301, -12.825], [-2.879, 5.706, -12.478], [-4.628, -3.084, -12.476], [-3.502, 0.097, -12.475], [-6.318, -0.126, -12.465], [-4.596, 2.762, -12.464], [-0.094, 0.085, -12.468], [-1.572, 2.723, -12.16], [-4.696, -2.808, -10.557], [-3.084, 5.508, -10.558], [-3.228, 0.022, -10.557], [-6.293, -0.038, -10.553], [-4.685, 2.738, -10.554], [-0.03, 0.02, -10.555], [-1.573, 2.724, -10.352], [-6.291, 1.815, -9.93], [-4.736, -0.969, -9.887], [-1.614, -0.863, -9.888], [-4.656, 4.553, -9.888], [-6.253, -3.659, -9.804], [-1.569, 4.585, -9.804], [-3.186, 1.795, -9.804], [-6.291, 1.816, -7.937], [-4.722, -0.925, -7.912], [-1.585, -0.896, -7.912], [-4.701, 4.544, -7.912], [-6.28, -3.639, -7.864], [-1.572, 4.552, -7.864], [-3.156, 1.809, -7.864], [-6.281, 0.005, -7.325], [-4.728, 2.729, -7.325], [-1.572, 8.161, -7.325], [-1.573, 2.724, -7.314], [-3.156, -0.009, -7.314], [-4.706, -2.73, -7.314], [-3.147, 5.461, -7.314], [-4.714, -2.726, -5.422], [-6.285, 0.003, -5.428], [-3.148, -0.003, -5.422], [-4.724, 2.727, -5.429], [0.0, -0.007, -5.429], [-1.573, 2.724, -5.42], [-3.146, 5.452, -5.422], [-6.29, -3.636, -4.763], [-1.57, 4.542, -4.763], [-4.719, -0.91, -4.757], [-6.291, 1.816, -4.758], [-1.574, -0.907, -4.757], [-3.149, 1.817, -4.763], [-4.716, 4.54, -4.757], [-6.291, -3.632, -2.798], [-1.573, 4.54, -2.798], [-4.718, -0.908, -2.798], [-6.291, 1.816, -2.798], [-1.573, -0.908, -2.798], [-3.145, 1.816, -2.798], [-4.718, 4.54, -2.798], [-4.718, -2.724, -2.226], [-6.291, 0.0, -2.226], [-3.145, 0.0, -2.226], [-4.718, 2.724, -2.226], [0.0, 0.0, -2.226], [-1.573, 2.724, -2.226], [-3.145, 5.448, -2.226], [-4.718, -2.724, -0.334], [-6.291, 0.0, -0.334], [-3.145, 0.0, -0.334], [-4.718, 2.724, -0.334], [0.0, 0.0, -0.334], [-1.573, 2.724, -0.334], [-3.145, 5.448, -0.334], [-6.291, -3.632, 0.334], [-1.573, 4.54, 0.334], [-4.718, -0.908, 0.334], [-6.291, 1.816, 0.334], [-1.573, -0.908, 0.334], [-3.145, 1.816, 0.334], [-4.718, 4.54, 0.334], [-6.291, -3.632, 2.3], [-1.573, 4.54, 2.3], [-4.718, -0.908, 2.3], [-6.291, 1.816, 2.3], [-1.573, -0.908, 2.3], [-3.145, 1.816, 2.3], [-4.718, 4.54, 2.3], [-4.718, -2.724, 2.872], [-6.291, 0.0, 2.872], [-3.145, 0.0, 2.872], [-4.718, 2.724, 2.872], [0.0, 0.0, 2.872], [-1.573, 2.724, 2.872], [-3.145, 5.448, 2.872], [-4.722, -2.726, 4.765], [-6.291, 0.004, 4.765], [-3.143, -0.002, 4.765], [-4.718, 2.724, 4.763], [-0.0, 0.0, 4.764], [-1.573, 2.725, 4.763], [-3.146, 5.448, 4.763], [-6.295, -3.634, 5.43], [-1.573, 4.541, 5.425], [-4.718, -0.908, 5.422], [-6.291, 1.821, 5.43], [-1.569, -0.91, 5.43], [-3.145, 1.816, 5.425], [-4.719, 4.54, 5.425], [-4.719, -0.908, 7.381], [-4.723, 4.54, 7.383], [-1.572, 4.544, 7.383], [-3.144, 1.813, 7.383], [-6.303, -3.635, 7.392], [-6.289, 1.828, 7.392], [-1.565, -0.916, 7.392], [-4.728, -2.728, 7.95], [-6.291, 0.01, 7.95], [-3.138, -0.005, 7.95], [-3.15, 5.437, 7.965], [-4.707, 2.727, 7.965], [-1.582, 2.733, 7.965], [-6.292, -5.448, 7.98], [-4.745, -2.726, 9.838], [-6.282, 0.024, 9.838], [-3.13, -0.021, 9.838], [-3.165, 5.413, 9.857], [-4.679, 2.726, 9.856], [-1.595, 2.758, 9.857], [-6.292, -5.448, 9.896], [-4.719, -0.907, 10.439], [-6.234, 1.828, 10.539], [-1.593, -0.963, 10.54], [-6.33, -3.587, 10.54], [-4.755, 4.521, 10.548], [-1.573, 4.581, 10.548], [-3.112, 1.795, 10.549], [-1.124, 5.362, 12.329], [-2.664, 1.012, 12.33], [-5.661, 4.52, 12.328], [-4.723, -0.908, 12.345], [-2.062, -1.718, 12.341], [-5.352, 1.8, 12.341], [-6.754, -2.807, 12.341], [-3.15, 3.631, 12.341], [-7.869, 2.723, 12.472], [-3.653, -2.102, 13.368], [-4.225, 0.614, 13.37], [-6.291, -1.24, 13.369], [-2.64, 5.144, 13.389], [-2.095, 2.433, 13.39], [-4.715, 3.316, 13.388], [-5.737, -3.957, 13.425], [-1.577, -0.263, 13.426], [-6.855, 1.492, 13.425], [-5.784, 0.266, 14.357], [-5.209, -2.416, 14.355], [-3.176, -0.578, 14.358], [-1.572, 3.935, 14.364], [-4.202, 4.846, 14.363], [-3.676, 2.113, 14.365], [-6.28, 2.994, 14.388], [-2.138, 6.66, 14.39], [-1.034, 1.239, 14.39], [-5.778, 0.291, 16.375], [-1.574, 3.936, 16.377], [-5.231, -2.421, 16.372], [-3.672, 2.118, 16.38], [-1.043, 1.22, 16.392], [-6.291, 3.011, 16.389], [-3.162, -0.591, 16.376], [-2.121, 6.663, 16.39], [-4.198, 4.843, 16.376], [-5.775, 0.308, 18.383], [-1.576, 3.933, 18.385], [-5.249, -2.422, 18.378], [-3.672, 2.12, 18.388], [-1.057, 1.206, 18.394], [-6.298, 3.023, 18.389], [-3.151, -0.6, 18.386], [-2.107, 6.659, 18.394], [-4.191, 4.844, 18.382], [-5.245, 1.815, 19.377], [-7.346, 0.001, 19.373], [-4.728, -0.905, 19.37], [-3.146, 3.633, 19.376], [-6.823, -2.727, 19.374], [-5.769, 4.54, 19.364], [-2.629, 0.908, 19.386], [-7.871, 2.722, 19.381], [-3.676, 6.361, 19.378], [-4.718, 3.332, 20.356], [-6.821, 1.512, 20.37], [-4.204, 0.607, 20.38], [-2.625, 5.148, 20.367], [-6.299, -1.214, 20.359], [-3.682, -2.116, 20.352], [-2.096, 2.418, 20.382], [-5.765, -3.937, 20.354], [-1.586, -0.301, 20.385]]}}, {"contact_face": "(0001)", "contact_strains_percent": [-1.7, -1.7], "area_angstrom2": 60.0, "formula": "Al35Co18Ga35N63O45Pt18", "electron_barrier_eV": 1.06, "hole_barrier_eV": 3.13, "interface_energy_J_per_m2": -2.1, "rough_electron_barrier_at_the_opposite_face_eV": 0.74, "k_mesh": [4, 4, 1], "largest_force_eV_per_angstrom": 0.084, "relaxation_settled": true, "thickest_mixed_layer_angstrom": 0.0, "contact_atoms": 81, "contact_atoms_over_3.6_angstrom_from_the_semiconductors": 45, "structure_from_the_learned_potential": {"lattice_angstrom": [[-1.573, 8.172, 0.0], [-6.291, -5.448, 0.0], [3.14, 0.611, 37.363]], "species": ["Pt", "Pt", "Pt", "Pt", "Pt", "Pt", "Pt", "Pt", "Pt", "O", "O", "O", "O", "O", "O", "O", "O", "O", "Al", "Al", "Al", "Al", "Al", "Al", "Al", "N", "N", "N", "N", "N", "N", "N", "Ga", "Ga", "Ga", "Ga", "Ga", "Ga", "Ga", "N", "N", "N", "N", "N", "N", "N", "Al", "Al", "Al", "Al", "Al", "Al", "Al", "N", "N", "N", "N", "N", "N", "N", "Ga", "Ga", "Ga", "Ga", "Ga", "Ga", "Ga", "N", "N", "N", "N", "N", "N", "N", "Al", "Al", "Al", "Al", "Al", "Al", "Al", "N", "N", "N", "N", "N", "N", "N", "Ga", "Ga", "Ga", "Ga", "Ga", "Ga", "Ga", "N", "N", "N", "N", "N", "N", "N", "Al", "Al", "Al", "Al", "Al", "Al", "Al", "N", "N", "N", "N", "N", "N", "N", "Ga", "Ga", "Ga", "Ga", "Ga", "Ga", "Ga", "N", "N", "N", "N", "N", "N", "N", "Al", "Al", "Al", "Al", "Al", "Al", "Al", "N", "N", "N", "N", "N", "N", "N", "Ga", "Ga", "Ga", "Ga", "Ga", "Ga", "Ga", "O", "O", "O", "O", "O", "O", "O", "O", "O", "Co", "Co", "Co", "Co", "Co", "Co", "Co", "Co", "Co", "O", "O", "O", "O", "O", "O", "O", "O", "O", "Pt", "Pt", "Pt", "Pt", "Pt", "Pt", "Pt", "Pt", "Pt", "O", "O", "O", "O", "O", "O", "O", "O", "O", "Co", "Co", "Co", "Co", "Co", "Co", "Co", "Co", "Co", "O", "O", "O", "O", "O", "O", "O", "O", "O"], "cartesian_positions_angstrom": [[-1.174, 6.047, -15.055], [-6.755, -2.01, -15.054], [-3.079, 4.127, -15.057], [-2.043, -1.118, -15.034], [-4.661, -0.399, -15.032], [-2.73, 1.508, -15.034], [-6.313, -4.63, -15.001], [-5.416, 2.291, -15.002], [-3.994, -3.115, -15.002], [-2.908, 3.859, -12.925], [-1.493, 6.035, -12.925], [-6.607, -1.727, -12.925], [-5.864, 1.978, -12.895], [-6.361, -4.085, -12.896], [-5.071, 4.828, -12.894], [-4.558, -0.7, -12.885], [-1.833, -0.876, -12.886], [-3.043, 1.571, -12.886], [-4.46, 2.983, -12.457], [-5.073, -2.635, -12.454], [-7.765, 2.369, -12.456], [-1.604, 2.605, -12.452], [-6.173, 0.028, -12.452], [-3.232, 5.533, -12.453], [-3.145, -0.002, -12.172], [-7.843, 2.645, -10.581], [-4.798, -2.704, -10.579], [-4.661, 2.782, -10.58], [-1.578, 2.689, -10.577], [-6.259, 0.014, -10.577], [-3.174, 5.47, -10.577], [-3.147, 0.0, -10.383], [-1.573, 4.54, -9.911], [-6.31, -3.688, -9.875], [-6.234, 1.828, -9.876], [-4.757, 4.584, -9.875], [-3.144, 1.858, -9.799], [-1.538, -0.931, -9.799], [-4.757, -0.927, -9.799], [-1.572, 4.539, -7.948], [-6.295, -3.65, -7.925], [-4.73, 4.551, -7.925], [-6.274, 1.82, -7.925], [-3.145, 1.828, -7.877], [-1.561, -0.915, -7.878], [-4.728, -0.915, -7.877], [-6.299, 0.004, -7.317], [-3.145, 5.437, -7.317], [-1.564, 2.728, -7.317], [-3.145, -0.001, -7.307], [-4.719, 2.736, -7.307], [-7.851, 2.718, -7.307], [-4.728, -2.732, -7.307], [-4.722, -2.727, -5.428], [-6.298, 0.003, -5.434], [-3.146, 0.0, -5.426], [-4.72, 2.728, -5.428], [0.003, -0.001, -5.428], [-1.568, 2.728, -5.434], [-3.146, 5.442, -5.434], [-6.292, -3.633, -4.752], [-1.573, 4.54, -4.753], [-4.722, -0.907, -4.758], [-6.29, 1.817, -4.752], [-1.573, -0.91, -4.758], [-3.144, 1.818, -4.758], [-4.72, 4.542, -4.752], [-6.291, -3.632, -2.798], [-1.573, 4.54, -2.798], [-4.718, -0.908, -2.798], [-6.291, 1.816, -2.798], [-1.573, -0.908, -2.798], [-3.145, 1.816, -2.798], [-4.718, 4.54, -2.798], [-4.718, -2.724, -2.226], [-6.291, 0.0, -2.226], [-3.145, 0.0, -2.226], [-4.718, 2.724, -2.226], [0.0, 0.0, -2.226], [-1.573, 2.724, -2.226], [-3.145, 5.448, -2.226], [-4.718, -2.724, -0.334], [-6.291, 0.0, -0.334], [-3.145, 0.0, -0.334], [-4.718, 2.724, -0.334], [0.0, 0.0, -0.334], [-1.573, 2.724, -0.334], [-3.145, 5.448, -0.334], [-6.291, -3.632, 0.334], [-1.573, 4.54, 0.334], [-4.718, -0.908, 0.334], [-6.291, 1.816, 0.334], [-1.573, -0.908, 0.334], [-3.145, 1.816, 0.334], [-4.718, 4.54, 0.334], [-6.291, -3.632, 2.3], [-1.573, 4.54, 2.3], [-4.718, -0.908, 2.3], [-6.291, 1.816, 2.3], [-1.573, -0.908, 2.3], [-3.145, 1.816, 2.3], [-4.718, 4.54, 2.3], [-4.718, -2.724, 2.872], [-6.291, 0.0, 2.872], [-3.145, 0.0, 2.872], [-4.718, 2.724, 2.872], [0.0, 0.0, 2.872], [-1.573, 2.724, 2.872], [-3.145, 5.448, 2.872], [-4.72, -2.724, 4.769], [-6.289, -0.001, 4.771], [-3.146, 0.001, 4.77], [-4.719, 2.726, 4.769], [-0.0, 0.0, 4.769], [-1.577, 2.722, 4.771], [-3.147, 5.452, 4.771], [-6.292, -3.632, 5.424], [-1.574, 4.541, 5.419], [-4.715, -0.91, 5.429], [-6.291, 1.817, 5.424], [-1.573, -0.902, 5.429], [-3.151, 1.815, 5.429], [-4.72, 4.542, 5.424], [-1.573, 4.541, 7.388], [-6.287, 1.815, 7.395], [-4.718, 4.546, 7.395], [-6.295, -3.634, 7.395], [-4.71, -0.915, 7.404], [-1.57, -0.896, 7.404], [-3.156, 1.813, 7.404], [-6.284, -0.004, 7.941], [-3.144, 5.458, 7.941], [-1.58, 2.722, 7.941], [-4.724, -2.733, 7.961], [-4.724, 2.735, 7.961], [-7.852, 2.725, 7.962], [-3.146, 0.001, 7.974], [-3.136, 5.471, 9.841], [-6.279, -0.018, 9.841], [-1.597, 2.724, 9.841], [-4.736, 2.765, 9.869], [-4.744, -2.757, 9.869], [-7.822, 2.722, 9.869], [-3.146, 0.002, 9.905], [-1.574, 4.542, 10.43], [-1.516, -0.901, 10.524], [-3.179, 1.866, 10.525], [-4.716, 4.597, 10.528], [-4.744, -0.958, 10.524], [-6.245, 1.788, 10.528], [-6.34, -3.654, 10.529], [-5.226, -1.686, 12.342], [-3.574, 2.645, 12.345], [-2.222, 7.22, 12.344], [-4.272, 5.389, 12.345], [-5.788, 1.005, 12.344], [-0.964, 1.785, 12.345], [-1.577, 4.542, 12.35], [-6.296, 3.633, 12.361], [-3.15, 0.003, 12.47], [-2.056, 3.012, 13.367], [-6.304, -0.556, 13.366], [-2.662, 5.722, 13.367], [-4.728, 3.897, 13.383], [-5.734, -3.313, 13.383], [-6.852, 2.145, 13.383], [-1.578, 0.297, 13.407], [-4.191, 1.217, 13.406], [-3.682, -1.506, 13.406], [-6.784, -2.083, 14.342], [-7.389, 0.622, 14.343], [-3.138, 4.194, 14.344], [-4.175, -3.047, 14.363], [-5.279, 2.416, 14.363], [-6.286, -4.808, 14.364], [-4.74, -0.284, 14.37], [-2.604, 1.524, 14.372], [-2.106, -1.23, 14.372], [-4.728, -0.296, 16.366], [-2.619, 1.519, 16.37], [-6.808, -2.104, 16.354], [-4.188, -3.034, 16.366], [-2.102, -1.216, 16.37], [-6.293, -4.828, 16.367], [-5.259, 2.42, 16.366], [-3.145, 4.222, 16.358], [-7.362, 0.61, 16.355], [-4.721, -0.298, 18.367], [-2.625, 1.521, 18.375], [-6.822, -2.116, 18.367], [-4.194, -3.024, 18.373], [-2.099, -1.208, 18.375], [-6.295, -4.838, 18.374], [-5.245, 2.429, 18.372], [-3.15, 4.241, 18.374], [-7.346, 0.609, 18.368], [-5.771, 0.914, 19.344], [-3.672, 2.732, 19.357], [-1.58, 4.545, 19.353], [-5.248, -1.812, 19.344], [-3.149, 0.004, 19.347], [-1.054, 1.823, 19.355], [-6.293, 3.637, 19.356], [-4.197, 5.449, 19.358], [-2.102, 7.267, 19.355], [-6.82, 2.124, 20.338], [-4.722, 3.943, 20.355], [-2.622, 5.756, 20.354], [-6.294, -0.599, 20.324], [-4.199, 1.216, 20.326], [-2.101, 3.032, 20.354], [-5.77, -3.324, 20.338], [-3.675, -1.507, 20.327], [-1.576, 0.31, 20.34]]}, "structure_relaxed_in_r2scan": {"lattice_angstrom": [[-1.573, 8.172, 0.0], [-6.291, -5.448, 0.0], [3.141, 0.608, 37.33]], "species": ["Pt", "Pt", "Pt", "Pt", "Pt", "Pt", "Pt", "Pt", "Pt", "O", "O", "O", "O", "O", "O", "O", "O", "O", "Al", "Al", "Al", "Al", "Al", "Al", "Al", "N", "N", "N", "N", "N", "N", "N", "Ga", "Ga", "Ga", "Ga", "Ga", "Ga", "Ga", "N", "N", "N", "N", "N", "N", "N", "Al", "Al", "Al", "Al", "Al", "Al", "Al", "N", "N", "N", "N", "N", "N", "N", "Ga", "Ga", "Ga", "Ga", "Ga", "Ga", "Ga", "N", "N", "N", "N", "N", "N", "N", "Al", "Al", "Al", "Al", "Al", "Al", "Al", "N", "N", "N", "N", "N", "N", "N", "Ga", "Ga", "Ga", "Ga", "Ga", "Ga", "Ga", "N", "N", "N", "N", "N", "N", "N", "Al", "Al", "Al", "Al", "Al", "Al", "Al", "N", "N", "N", "N", "N", "N", "N", "Ga", "Ga", "Ga", "Ga", "Ga", "Ga", "Ga", "N", "N", "N", "N", "N", "N", "N", "Al", "Al", "Al", "Al", "Al", "Al", "Al", "N", "N", "N", "N", "N", "N", "N", "Ga", "Ga", "Ga", "Ga", "Ga", "Ga", "Ga", "O", "O", "O", "O", "O", "O", "O", "O", "O", "Co", "Co", "Co", "Co", "Co", "Co", "Co", "Co", "Co", "O", "O", "O", "O", "O", "O", "O", "O", "O", "Pt", "Pt", "Pt", "Pt", "Pt", "Pt", "Pt", "Pt", "Pt", "O", "O", "O", "O", "O", "O", "O", "O", "O", "Co", "Co", "Co", "Co", "Co", "Co", "Co", "Co", "Co", "O", "O", "O", "O", "O", "O", "O", "O", "O"], "cartesian_positions_angstrom": [[-1.178, 6.054, -14.999], [-6.738, -2.012, -14.995], [-3.059, 4.124, -14.999], [-2.05, -1.127, -14.982], [-4.657, -0.403, -14.979], [-2.751, 1.514, -14.978], [-6.336, -4.633, -14.94], [-5.435, 2.3, -14.944], [-3.979, -3.121, -14.946], [-2.89, 3.86, -12.87], [-1.499, 6.024, -12.873], [-6.613, -1.713, -12.872], [-5.871, 1.974, -12.829], [-6.367, -4.073, -12.822], [-5.063, 4.825, -12.83], [-4.556, -0.711, -12.83], [-1.825, -0.868, -12.824], [-3.057, 1.578, -12.827], [-4.452, 2.983, -12.479], [-5.075, -2.627, -12.474], [-7.773, 2.364, -12.476], [-1.599, 2.598, -12.465], [-6.168, 0.038, -12.464], [-3.239, 5.533, -12.467], [-3.145, -0.0, -12.161], [-7.841, 2.64, -10.556], [-4.8, -2.702, -10.557], [-4.657, 2.784, -10.559], [-1.575, 2.686, -10.553], [-6.257, 0.015, -10.554], [-3.175, 5.468, -10.554], [-3.146, -0.0, -10.352], [-1.573, 4.54, -9.93], [-6.309, -3.693, -9.887], [-6.229, 1.83, -9.888], [-4.76, 4.585, -9.888], [-3.142, 1.862, -9.804], [-1.535, -0.934, -9.804], [-4.759, -0.928, -9.803], [-1.572, 4.54, -7.937], [-6.295, -3.649, -7.912], [-4.73, 4.552, -7.912], [-6.274, 1.82, -7.912], [-3.145, 1.828, -7.864], [-1.562, -0.915, -7.864], [-4.729, -0.915, -7.864], [-6.3, 0.005, -7.325], [-3.145, 5.437, -7.325], [-1.563, 2.729, -7.325], [-3.145, -0.0, -7.313], [-4.72, 2.737, -7.314], [-7.851, 2.718, -7.314], [-4.729, -2.733, -7.314], [-4.721, -2.727, -5.422], [-6.296, 0.003, -5.429], [-3.145, -0.0, -5.42], [-4.719, 2.728, -5.422], [0.004, -0.001, -5.422], [-1.567, 2.727, -5.429], [-3.145, 5.441, -5.429], [-6.291, -3.634, -4.757], [-1.573, 4.54, -4.758], [-4.722, -0.907, -4.763], [-6.289, 1.816, -4.757], [-1.572, -0.912, -4.763], [-3.143, 1.818, -4.763], [-4.719, 4.541, -4.757], [-6.291, -3.632, -2.798], [-1.573, 4.54, -2.798], [-4.718, -0.908, -2.798], [-6.291, 1.816, -2.798], [-1.573, -0.908, -2.798], [-3.145, 1.816, -2.798], [-4.718, 4.54, -2.798], [-4.718, -2.724, -2.226], [-6.291, 0.0, -2.226], [-3.145, 0.0, -2.226], [-4.718, 2.724, -2.226], [0.0, 0.0, -2.226], [-1.573, 2.724, -2.226], [-3.145, 5.448, -2.226], [-4.718, -2.724, -0.334], [-6.291, 0.0, -0.334], [-3.145, 0.0, -0.334], [-4.718, 2.724, -0.334], [0.0, 0.0, -0.334], [-1.573, 2.724, -0.334], [-3.145, 5.448, -0.334], [-6.291, -3.632, 0.334], [-1.573, 4.54, 0.334], [-4.718, -0.908, 0.334], [-6.291, 1.816, 0.334], [-1.573, -0.908, 0.334], [-3.145, 1.816, 0.334], [-4.718, 4.54, 0.334], [-6.291, -3.632, 2.3], [-1.573, 4.54, 2.3], [-4.718, -0.908, 2.3], [-6.291, 1.816, 2.3], [-1.573, -0.908, 2.3], [-3.145, 1.816, 2.3], [-4.718, 4.54, 2.3], [-4.718, -2.724, 2.872], [-6.291, 0.0, 2.872], [-3.145, 0.0, 2.872], [-4.718, 2.724, 2.872], [0.0, 0.0, 2.872], [-1.573, 2.724, 2.872], [-3.145, 5.448, 2.872], [-4.719, -2.724, 4.763], [-6.288, -0.001, 4.764], [-3.146, 0.0, 4.764], [-4.718, 2.725, 4.763], [0.001, -0.0, 4.763], [-1.576, 2.722, 4.764], [-3.146, 5.452, 4.764], [-6.292, -3.632, 5.426], [-1.573, 4.54, 5.421], [-4.714, -0.911, 5.429], [-6.29, 1.816, 5.426], [-1.572, -0.903, 5.429], [-3.15, 1.814, 5.429], [-4.719, 4.541, 5.426], [-1.573, 4.541, 7.378], [-6.288, 1.814, 7.385], [-4.718, 4.545, 7.385], [-6.295, -3.633, 7.385], [-4.711, -0.916, 7.391], [-1.57, -0.896, 7.391], [-3.157, 1.814, 7.391], [-6.284, -0.005, 7.948], [-3.145, 5.458, 7.948], [-1.582, 2.721, 7.948], [-4.724, -2.734, 7.969], [-4.725, 2.734, 7.969], [-7.852, 2.726, 7.969], [-3.146, 0.001, 7.976], [-3.136, 5.469, 9.834], [-6.279, -0.018, 9.834], [-1.596, 2.724, 9.834], [-4.735, 2.762, 9.863], [-4.742, -2.756, 9.863], [-7.824, 2.721, 9.863], [-3.146, 0.001, 9.889], [-1.574, 4.541, 10.441], [-1.523, -0.902, 10.54], [-3.176, 1.859, 10.541], [-4.718, 4.591, 10.547], [-4.74, -0.953, 10.54], [-6.249, 1.792, 10.547], [-6.334, -3.656, 10.548], [-5.226, -1.686, 12.331], [-3.572, 2.646, 12.332], [-2.221, 7.22, 12.332], [-4.271, 5.398, 12.336], [-5.779, 1.002, 12.335], [-0.969, 1.781, 12.336], [-1.576, 4.543, 12.347], [-6.294, 3.635, 12.344], [-3.149, 0.003, 12.464], [-2.058, 3.012, 13.375], [-6.3, -0.557, 13.374], [-2.66, 5.726, 13.375], [-4.728, 3.906, 13.39], [-5.739, -3.316, 13.39], [-6.843, 2.144, 13.39], [-1.577, 0.293, 13.416], [-4.185, 1.22, 13.416], [-3.684, -1.503, 13.416], [-6.787, -2.086, 14.354], [-7.383, 0.62, 14.354], [-3.138, 4.199, 14.356], [-4.184, -3.044, 14.37], [-5.27, 2.423, 14.37], [-6.283, -4.818, 14.37], [-4.739, -0.279, 14.382], [-2.598, 1.521, 14.384], [-2.11, -1.232, 14.384], [-4.728, -0.291, 16.383], [-2.615, 1.518, 16.387], [-6.807, -2.104, 16.372], [-4.187, -3.031, 16.38], [-2.105, -1.215, 16.387], [-6.291, -4.829, 16.381], [-5.257, 2.425, 16.38], [-3.142, 4.224, 16.375], [-7.362, 0.614, 16.372], [-4.717, -0.3, 18.383], [-2.627, 1.516, 18.391], [-6.823, -2.118, 18.382], [-4.192, -3.024, 18.387], [-2.1, -1.212, 18.391], [-6.3, -4.84, 18.386], [-5.246, 2.429, 18.385], [-3.15, 4.24, 18.388], [-7.346, 0.606, 18.381], [-5.769, 0.912, 19.366], [-3.673, 2.731, 19.378], [-1.579, 4.542, 19.376], [-5.247, -1.814, 19.368], [-3.147, 0.0, 19.374], [-1.056, 1.821, 19.378], [-6.296, 3.636, 19.376], [-4.196, 5.446, 19.382], [-2.101, 7.264, 19.375], [-6.82, 2.12, 20.359], [-4.729, 3.938, 20.38], [-2.617, 5.752, 20.38], [-6.292, -0.604, 20.351], [-4.199, 1.217, 20.354], [-2.106, 3.03, 20.381], [-5.774, -3.325, 20.366], [-3.672, -1.513, 20.358], [-1.572, 0.306, 20.367]]}}], "notes_on_the_results": {"notes": ["a negative interface energy may mean that the two crystals gain by reacting, or may come from where a free chemical potential was put in its range. The barrier is that of the arrangements found, and another search could give a different one", "the search could add or remove atoms at the chemical potentials given, as if from a reservoir, and the interface energy includes what that gained; had the two crystals been their only source, with pure elements left over or the alloy's proportions shifted, the same cells would give 0.24 J/m², or less if those elements reacted in turn"]}, "run_times": ["structure search with the learned potential PET-MAD, 3 runs (103 to 214 atoms): 390 to 1,326 s each on 16 vCPUs (AMD EPYC).", "r²SCAN relaxation in our DFT code, 2 runs (214 atoms): 302 to 352 s each on 16 vCPUs (Intel Xeon).", "r²SCAN single point in our DFT code (214 atoms): 2,839 s on 16 vCPUs (Intel Xeon).", "r²SCAN single point in our DFT code (214 atoms): 317 s on 16 vCPUs (Intel Xeon)."]}